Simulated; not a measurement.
{"formula": "MgPd4Zn2Sn", "space_group": "P4/mmm", "property": "Bader charges", "method": {"name": "r²SCAN, with Bader's analysis of the density", "program": "our DFT code", "known_error": "In our tests on over 100 crystals, our DFT code's and VASP's mean charges of an element differed by 0.01 e in the median, and by about 0.3 e at most, in perchlorates, where our DFT code's match a calculation with all the electrons."}, "notes": ["Sites are numbered by element in the order of the structure's list, and are given only where an element's atoms differ by 0.05 e or more.", "A Bader charge is not an oxidation state: in a salt it's usually smaller, and in an alloy it also counts how the atoms share the space.", "Our own script averages the atoms' charges, and gives any maximum of the density on a bond between two like atoms of a non-metal or metalloid to those atoms.", "Electrons between the atoms, as in an electride, count as an atom's unless the density has a maximum there.", "The values leave out spin–orbit coupling."], "structure": {"cell": {"a": 4.464, "c": 6.161}, "sites": [["Mg", "1a", 0, 0, 0], ["Pd", "4i", 0, 0.5, 0.2497], ["Zn", "1b", 0, 0, 0.5], ["Zn", "1c", 0.5, 0.5, 0], ["Sn", "1d", 0.5, 0.5, 0.5]], "relaxed_in": "r²SCAN", "starting_structure": "a calculated one from the Open Quantum Materials Database"}, "values": {"mean_charges_e": {"Mg": 1.6, "Pd": -0.77, "Zn": 0.39, "Sn": 0.68}, "charges_of_unlike_sites_e": {"Zn1": 0.44, "Zn2": 0.34}, "mean_basin_volumes_Å3": {"Mg": 5.4, "Pd": 19.2, "Zn": 12.4, "Sn": 15.9}}, "ground_state": {"method": "r²SCAN", "program": "our DFT code", "energy_above_hull_meV_per_atom": 59, "magnetic_order": "none"}, "run_times": {"this_property": ["Our DFT code, r²SCAN single point with Bader charges (8 atoms, 720 k-points): 22 s on 4 vCPUs (AMD EPYC)."]}}